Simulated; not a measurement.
{"formula": "HfB2O5", "space_group": "P2_1/c", "property": "relaxed structure and ground state", "method": {"name": "rev-vdW-DF2", "program": "VASP 6.6.1", "in_general": "The crystal is relaxed with density functional theory in VASP, a plane-wave PAW code, using rev-vdW-DF2, a nonlocal van der Waals functional, with spin. DFT starts from a learned potential's guess (PET-MAD or PET-OMat) where that lies near the starting structure, and from the starting structure too where the guess goes far. A few collinear magnetic orders are tried wherever a moment survives, and the relaxation keeps the starting symmetry unless such an order lowers it. All this is at 0 K, for perfectly ordered crystals, without zero-point energy, spin–orbit coupling or a Hubbard U. VASP gives the energies, forces and stresses, and our own optimiser moves the atoms and the cell, with the stress corrected for the finite cutoff."}, "structure": {"cell": {"a": 4.393, "b": 6.928, "c": 8.995, "beta": 90.75}, "sites": [["Hf", "4e", 0.0014, 0.1127, 0.1708], ["B", "4e", 0.464, 0.0865, 0.6661], ["B", "4e", 0.4735, 0.7287, 0.5766], ["O", "4e", 0.2128, 0.5899, 0.8212], ["O", "4e", 0.2322, 0.5961, 0.5319], ["O", "4e", 0.3027, 0.1553, 0.8078], ["O", "4e", 0.3283, 0.6055, 0.1507], ["O", "4e", 0.3453, 0.2213, 0.5543]], "relaxed_in": "rev-vdW-DF2", "starting_structure": "a calculated one from the Materials Project", "before_relaxation": {"space_group": "P2_1/c", "cell": {"a": 4.373, "b": 6.889, "c": 8.959, "beta": 90.62}, "sites": [["Hf", "4e", 0.0008, 0.1119, 0.1705], ["B", "4e", 0.464, 0.0869, 0.6668], ["B", "4e", 0.4731, 0.7287, 0.5762], ["O", "4e", 0.2123, 0.5904, 0.8201], ["O", "4e", 0.2306, 0.5965, 0.5317], ["O", "4e", 0.3034, 0.155, 0.8086], ["O", "4e", 0.329, 0.6052, 0.1508], ["O", "4e", 0.3464, 0.2224, 0.5553]]}}, "values": {"volume_Å3_per_atom": 8.55, "density_g_per_cm3": 6.8, "formation_energy_eV_per_atom": -2.969, "band_gap_eV": 4.38, "least_direct_gap_eV": 4.52, "magnetic_order": "none"}, "notes_on_the_results": {"notes": ["Relaxed HfB₂O₅: space group P2_1/c, 32 atoms in the primitive cell, 8.55 Å³ per atom, 6.80 g/cm³", "Neighbours: Hf has 8 O at 2.08 to 2.41 Å. B1 and B2 have 4 O at 1.42 to 1.54 Å. O1 and O2 have 1 B at 1.42 to 1.46 Å and 2 Hf at 2.08 to 2.27 Å. O3 has 2 B at 1.51 and 1.54 Å (112° apart) and 2 Hf at 2.30 and 2.41 Å. O4 and O5 have 2 B at 1.46 to 1.48 Å (121 to 125° apart) and 1 Hf at 2.18 Å. The shortest Hf–Hf distance is 3.45 Å.", "Formation energy: −2.969 eV per atom, from hcp Hf (space group P6_3/mmc), α-rhombohedral B (space group R-3m) and O₂ molecules.", "Magnetism: no moments survive from a start with parallel spins.", "Band gap (rev-vdW-DF2): 4.38 eV, indirect, from the zone-boundary point k = (0.5, 0, 0) to Γ. The least direct gap is 4.52 eV, at Γ. Here k is in the reciprocal axes of the conventional cell."]}, "run_times": {"this_calculation": ["The learned potential PET-MAD, first guess at the structure, which DFT may not use (32 atoms): 17 s on 4 vCPUs (Intel Xeon).", "VASP, rev-vdW-DF2 single point, 2 runs (32 atoms): 1.9 min (24 k-points, spin-polarised, light settings) and 3.6 min (72 k-points) on 32 vCPUs (AMD EPYC).", "The learned potential PET-OMat, finite-difference Hessian to precondition DFT's relaxation (32 atoms): 11 s on 4 vCPUs (Intel Xeon).", "VASP, rev-vdW-DF2 relaxation (32 atoms, 24 k-points, 3 steps): 3.9 min on 32 vCPUs (AMD EPYC).", "VASP, rev-vdW-DF2 single point with band energies (32 atoms, 36 k-points, bands at 120 k-points): 4.8 min on 32 vCPUs (AMD EPYC).", "Together these used 7.6 vCPU-hours."]}}